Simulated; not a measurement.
{"formula": "BaRh6As4", "space_group": "P-6m2", "property": "relaxed structure and formation energy", "method": {"name": "r²SCAN", "program": "dft", "known_error": "On compounds other than oxides and halides in our tests, it missed measured formation enthalpies by 0.06 eV per atom and volumes by 1.6% on average. Its competing phases and elements may have used any of our builds. Put on one zero, their energies agreed within 0.13 meV per atom in nine of ten, but about one magnetic run in fifty ended in another state."}, "notes": ["A learned potential took the relaxation's first steps, and DFT finished it. No distortion of lower symmetry was looked for, except any that an order of spins or orbitals brings, so the crystal may be unstable against one.", "The hull is built from a list of measured and predicted phases of these elements, in the same method. Most of those were relaxed by a learned potential and then loosely by DFT, which in a few left the potential's cell as it was.", "In our tests the cohesive energies of 22 transition metals missed by 0.4 eV per atom on average, and a compound carries its elements' errors in proportion.", "The states at the Fermi level are averaged over about 0.1 eV.", "A label such as Rh1 counts that element's sites, in the structure's order.", "The formation energy is relative to bcc Ba, fcc Rh and black As (not its usual form).", "Our list of phases has no other structure of this formula, so none was compared."], "values": {"formation_energy_eV_per_atom": -0.615, "energy_above_hull_meV_per_atom": 98, "cohesive_energy_eV_per_atom": 4.81, "band_gap_eV": 0.0, "states_at_fermi_level_per_eV_per_atom": 0.49, "unenhanced_sommerfeld_coefficient_mJ_per_K2_per_mol_of_atoms": 1.15, "density_g_per_cm3": 9.8, "volume_Å3_per_atom": 16.25, "magnetic_order": "none", "dimensions_of_bonding": 3, "is_polar": false, "nearest_neighbours_Å": {"Rh–As": 2.52, "Ba–As": 3.13}, "neighbours": {"Ba": "6 As at 3.13 Å and 6 Rh at 3.23 Å [BaAs₆ trigonal prism; 3 more As at 4.20 Å]", "Rh1": "5 As (1 at 2.54 and 4 at 2.59 Å) and 6 Rh (2 at 2.89 and 4 at 2.96 Å)", "Rh2": "4 As (2 at 2.52 and 2 at 2.54 Å), 6 Rh (2 at 2.82 and 4 at 2.96 Å) and 2 Ba at 3.23 Å [RhAs₄ tetrahedron, angles 100 to 115°]", "As1": "9 Rh at 2.54 Å", "As2": "6 Rh (2 at 2.52 and 4 at 2.59 Å) and 2 Ba at 3.13 Å"}, "shortest_distances_of_other_pairs_Å": {"Ba–Ba": 3.89}, "lowest_mixture_of_other_formulas": [{"formula": "Rh2As", "space_group": "Fm-3m", "share_of_atoms": 0.545, "formation_energy_eV_per_atom": -0.525, "structure_is_from": "the Materials Project"}, {"formula": "BaRh2As2", "space_group": "I4/mmm", "share_of_atoms": 0.455, "formation_energy_eV_per_atom": -0.937, "structure_is_from": "the Materials Project"}], "energy_above_that_mixture_meV_per_atom": 98}, "structure": {"cell": {"a": 7.28, "c": 3.895}, "sites": [["Ba", "1a", 0, 0, 0], ["Rh", "3j", 0.5346, 0.4654, 0], ["Rh", "3k", 0.2042, 0.7958, 0.5], ["As", "1c", "1/3", "2/3", 0], ["As", "3k", 0.8054, 0.1946, 0.5]], "relaxed_in": "r²SCAN", "before_relaxation": {"source": "a calculated one from the Open Quantum Materials Database", "space_group": "P-6m2", "cell": {"a": 7.321, "c": 3.916}, "sites": [["Ba", "1a", 0, 0, 0], ["Rh", "3j", 0.5349, 0.4651, 0], ["Rh", "3k", 0.2042, 0.7958, 0.5], ["As", "1c", "1/3", "2/3", 0], ["As", "3k", 0.8052, 0.1948, 0.5]]}}, "notes_on_the_results": {"notes": ["Through its 6 As, Ba shares faces with 2 Ba, edges with 12 Rh, and corners with 12 Rh. Through its 5 As, Rh1 shares edges with 2 Ba and 8 Rh, and corners with 4 Ba and 12 Rh (Rh–As–Rh 120 to 139°). Through its 4 As, Rh2 shares edges with 2 Ba and 6 Rh, and corners with 14 Rh (Rh–As–Rh 100 to 143°).", "The relaxed crystal is itself among the listed phases, one built by analogy.", "No lower state came from starting with parallel or opposed spins."]}, "run_times": {"relaxation_and_ground_state": ["The learned potential PET-MAD, first guess at the structure, which DFT may not use (11 atoms): 12 s on 4 vCPUs (AMD EPYC).", "r²SCAN single point, 11 runs (11 atoms): from 20 s (225 k-points, light settings) to 63 s (225 k-points, spin-polarised, light settings) on 4 vCPUs (Intel Xeon), summing to 7.0 min.", "r²SCAN single point, 3 runs (spin-polarised, light settings): from 21 s (22 atoms, 5×5×5 k-mesh) to 32 s (11 atoms, 225 k-points) on 16 vCPUs (Intel Xeon), summing to 79 s.", "r²SCAN relaxation (11 atoms, 250 k-points, 5 steps): 40 s on 4 vCPUs (Intel Xeon).", "r²SCAN single point with band energies (11 atoms, 360 k-points, bands at 128 k-points): 19 s on 16 vCPUs (AMD EPYC).", "Together these used 58 vCPU-minutes."]}}